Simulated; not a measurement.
{"formula": "PbP7", "space_group": "P2_1/c", "property": "Bader charges", "method": {"name": "r²SCAN, with Bader's analysis of the density", "program": "our DFT code", "known_error": "In our tests on over 100 crystals, our DFT code's and VASP's mean charges of an element differed by 0.01 e in the median, and by about 0.3 e at most, in perchlorates, where our DFT code's match a calculation with all the electrons."}, "notes": ["Sites are numbered by element in the order of the structure's list, and are given only where an element's atoms differ by 0.05 e or more.", "A Bader charge is not an oxidation state: in a salt it's usually smaller, and in an alloy it also counts how the atoms share the space.", "Our own script averages the atoms' charges, and gives any maximum of the density on a bond between two like atoms of a non-metal or metalloid to those atoms.", "The values leave out spin–orbit coupling.", "The remaining notes are on the crystal's structure and ground state.", "With spin–orbit coupling a gap in r²SCAN is usually too narrow, so it needn't be nearer the real one than the gap without."], "caution": "The crystal's structure or ground state is in some doubt; see the notes after the results.", "structure": {"cell": {"a": 9.772, "b": 6.874, "c": 12.757, "beta": 122.73}, "sites": [["Pb", "4e", 0.1979, 0.0182, 0.4368], ["P", "4e", 0.0397, 0.098, 0.8213], ["P", "4e", 0.0507, 0.0857, 0.0868], ["P", "4e", 0.2648, 0.571, 0.4032], ["P", "4e", 0.2954, 0.5499, 0.6882], ["P", "4e", 0.3616, 0.0694, 0.8002], ["P", "4e", 0.4004, 0.0845, 0.0878], ["P", "4e", 0.4134, 0.1215, 0.361]], "relaxed_in": "r²SCAN", "starting_structure": "a calculated one from the Materials Project"}, "values": {"mean_charges_e": {"Pb": 0.84, "P": -0.12}, "charges_of_unlike_sites_e": {"P1": -0.31, "P2": -0.06, "P3": -0.08, "P4": -0.03, "P5": -0.03, "P6": -0.08, "P7": -0.26}, "mean_basin_volumes_Å3": {"Pb": 29.7, "P": 21.5}}, "ground_state": {"method": "r²SCAN", "program": "our DFT code", "energy_above_hull_meV_per_atom": 0, "magnetic_order": "none"}, "notes_on_the_results": {"notes": ["The remaining notes are on the crystal's structure and ground state.", "Another structure of this formula, one built by analogy in space group P1, is large and not calculated here, and lies about 8 meV per atom below the crystal by learned potentials' estimate. That is too little for an estimate to count, so the energy above the hull may be too low. The estimate rests on a structure that a learned potential relaxed, and DFT didn't.", "Spin–orbit coupling narrows the gap in r²SCAN little, if at all. In our tests on such compounds of Pb, Bi or Po, that gap was typically 20 to 30% narrower than HSE06's, which may itself be too wide."]}, "run_times": {"this_property": ["Our DFT code, r²SCAN single point with Bader charges (32 atoms, 60 k-points): 18 s on 16 vCPUs (AMD EPYC)."]}}